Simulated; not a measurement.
{"formula": "In3GeO6", "space_group": "Cmc2_1", "property": "orbital make-up of the electronic states", "method": {"name": "r²SCAN, with Löwdin's projections of the states", "program": "our DFT code", "known_error": "In our tests on 61 crystals, our DFT code and VASP agreed within 0.05 eV on a centre and 1 point on a share nine times in ten, but another choice of orbitals often changes a share by 10 to 60% of itself, and typically moves a centre by 0.1 eV, or by 0.3 for an early metal's d and 0.7 for a metal's p."}, "notes": ["Our DFT code projects the states on free atoms' orbitals, made orthogonal by Löwdin's method, and our own script averages over energy, so counts and shares are approximate.", "A shell's centre is the mean energy of the middle 80% of its filled states, over all its element's atoms, and its marks are the means around their 10% and 90% points. Its count includes its share of the bonds, so a formally empty shell has one too.", "What a shell has below the lowest energy that is counted, as in the 2s bands of N, O and F, is left out, so its count can be short.", "Energies are from the Fermi level, and states are counted down to −12 eV, or −17 for In 5s and Ge 4s. A shell may have gaps between its marks, so its centre is a mean and needn't be a level. Weight in a distant band can pull a mark far out, and the centre too.", "Densities of states are of both spins, and are converged to about 5%, except beside narrow peaks and in dips. Those at the Fermi level are averaged over about 0.1 eV, so beside a steep edge they take in its tail.", "The rest of the states lies in shells that aren't named, such as most elements' outer s, or in no orbital, as between the atoms.", "These states are calculated without spin–orbit coupling, which would split In 5p."], "structure": {"cell": {"a": 8.679, "b": 10.659, "c": 5.596}, "sites": [["In", "4a", 0, 0.0873, 0], ["In", "8b", 0.2068, 0.3834, 0.0292], ["Ge", "4a", 0, 0.3335, 0.5355], ["O", "4a", 0, 0.2775, 0.8451], ["O", "4a", 0, 0.4984, 0.5668], ["O", "8b", 0.163, 0.0093, 0.2584], ["O", "8b", 0.1644, 0.2794, 0.3796]], "relaxed_in": "r²SCAN", "starting_structure": "a calculated one from the Alexandria database"}, "values": {"filled_shells": {"In 5s": {"electrons_per_atom": 0.7, "centre_eV": -7.65, "lower_mark_eV": -9.6, "upper_mark_eV": -1.3}, "In 5p": {"electrons_per_atom": 0.7, "centre_eV": -6.73, "lower_mark_eV": -8.6, "upper_mark_eV": -4.0}, "Ge 4s": {"electrons_per_atom": 0.6, "centre_eV": -10.72, "lower_mark_eV": -11.6, "upper_mark_eV": -6.3}, "Ge 4p": {"electrons_per_atom": 1.0, "centre_eV": -7.84, "lower_mark_eV": -9.2, "upper_mark_eV": -5.9}, "O 2p": {"electrons_per_atom": 4.9, "centre_eV": -6.2, "lower_mark_eV": -8.9, "upper_mark_eV": -4.4}}, "states_at_the_fermi_level_per_eV_per_atom": 0.099, "mean_states_per_eV_per_atom_in_ranges_from_the_fermi_level": {"−1.5 to 0 eV": 0.055, "−0.3 to 0 eV": 0.087, "0 to 0.3 eV": 0.11, "0 to 1.5 eV": 0.22}, "shares_at_the_fermi_level_percent": {"In 5s": 31, "O 2p": 30, "In 5p": 17, "Ge 4s": 4, "Ge 4p": 3, "the rest": 16}, "states_at_the_fermi_level_per_eV_per_atom_of_its_element": {"In 5s": 0.1, "In 5p": 0.054, "Ge 4s": 0.038, "Ge 4p": 0.025, "O 2p": 0.049}}, "ground_state": {"method": "r²SCAN", "program": "our DFT code", "energy_above_hull_meV_per_atom": 131, "magnetic_order": "none"}, "notes_on_the_results": {"notes": ["Within 1.5 eV of the Fermi level the density of states, per eV and atom and averaged over about 0.1 eV, is highest (0.46) at +1.40 eV. Within 1.5 eV of the Fermi level it is lowest (0.026) at the lower end of that range."]}, "run_times": {"this_property": ["Our DFT code, r²SCAN single point with density of states (20 atoms, 252 k-points, 1,200-point k-mesh for the density of states): 66 s on 16 vCPUs (AMD EPYC)."]}}